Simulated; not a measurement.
{"formula": "CaRuGa4", "space_group": "Pmma", "property": "electric field gradients and quadrupole couplings", "method": {"name": "r²SCAN", "program": "dft", "known_error": "In our tests on 74 crystals, 83 quadrupole couplings of various elements lay typically 10% from the measured ones, and within 25% four times in five, though small ones can be far off."}, "notes": ["The gradients are for atoms at rest. Vzz is the tensor's principal value of largest size. A coupling is the size of eQVzz/h, for the isotope's tabulated quadrupole moment Q (Stone, IAEA, INDC(NDS)-0833, 2021). A site's number counts its element's sites in the structure's order."], "caution": "Some of these results are doubtful; see the notes after them.", "structure": {"cell": {"a": 7.74, "b": 4.051, "c": 7.002}, "sites": [["Ca", "2e", 0.25, 0, 0.3747], ["Ru", "2e", 0.25, 0, 0.805], ["Ga", "2a", 0, 0, 0], ["Ga", "2f", 0.25, 0.5, 0.0509], ["Ga", "4j", 0.0685, 0.5, 0.6849]], "relaxed_in": "r²SCAN", "starting_structure": "a calculated one from the Alexandria database"}, "values": {"sites": {"Ca": {"Vzz_1e21_V_per_m2": 2.1, "asymmetry": 0.95, "isotope": "43Ca", "quadrupole_coupling_size_MHz": 2.07, "highest_NQR_line_MHz": 0.401}, "Ru": {"Vzz_1e21_V_per_m2": 1.75, "asymmetry": 0.88, "isotope": "101Ru", "quadrupole_coupling_size_MHz": 19.5, "highest_NQR_line_MHz": 5.25}, "Ga1": {"Vzz_1e21_V_per_m2": -19.1, "asymmetry": 0.13, "Vzz_axis": "towards a neighbouring Ru", "isotope": "69Ga", "quadrupole_coupling_size_MHz": 79.1, "highest_NQR_line_MHz": 39.7}, "Ga2": {"Vzz_1e21_V_per_m2": 8.34, "asymmetry": 0.2, "Vzz_axis": "along a", "isotope": "69Ga", "quadrupole_coupling_size_MHz": 34.5, "highest_NQR_line_MHz": 17.4}, "Ga3": {"Vzz_1e21_V_per_m2": -7.41, "asymmetry": 1.0, "isotope": "69Ga", "quadrupole_coupling_size_MHz": 30.6, "highest_NQR_line_MHz": 17.7}}}, "ground_state": {"method": "r²SCAN", "program": "dft", "energy_above_hull_meV_per_atom": 82, "magnetic_order": "none"}, "notes_on_the_results": {"notes": ["By Löwdin's projections, Ga1's p orbital along the axis of Vzz holds 0.81 electrons, and the two across it 0.60 each on average; Ga2's p orbital along the axis of Vzz holds 0.58 electrons, and the two across it 0.74 each on average; Ga3's p orbital along the axis of Vzz holds 0.81 electrons, and the two across it 0.67 each on average. These counts move charge from anions to cations, so they compare only between sites with like neighbours, and to about 0.03 electron. In our tests such counts followed large changes of a gradient, but not always those of about 10%.", "At Ca and Ru, a coarser mesh of k-points may change the gradient by up to a quarter, or by 0.04 × 10²¹ V/m² where it is small.", "Where the asymmetry is near 1, Vzz's sign and axis say little."]}, "run_times": {"this_property": ["r²SCAN single point with electric field gradients (12 atoms, 840 k-points): 12 s on 16 vCPUs (AMD EPYC).", "r²SCAN single point with electric field gradients (12 atoms, 384 k-points): 57 s on 4 vCPUs (Intel Xeon).", "r²SCAN single point (12 atoms, 384 k-points): 80 s on 4 vCPUs (Intel Xeon).", "Together these used 12 vCPU-minutes."]}}